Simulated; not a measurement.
{"film": "amorphous In–Ga–Zn oxide (In:Ga:Zn = 2:2:1)", "defect": "an added H₂ molecule", "series": "H₂ molecules in amorphous In–Ga–Zn oxide (In:Ga:Zn = 2:2:1), from site to site", "method": "Plane-wave PAW DFT in our DFT code, at the one k-point (¼, ¼, ¼) and at the film's own fixed lattice. r²SCAN found the structures, with the middle of a smooth cutoff at 330 eV in the searches and then at 540 eV. HSE06, DD-PBE0 and HISS are single points at those structures, at 510 eV. DD-PBE0 has 1/ε∞ = 0.278 of exact exchange, by the film's calculated ε∞, and HISS is a double range-separated hybrid. An even number of electrons was relaxed without spin, and then tested for a lower magnetic state in r²SCAN, but in the hybrids only at saddles with a narrow gap. \"HSE06, relaxed\" is no single point, but has each structure converged again in HSE06. At each charge DFT relaxed starting structures about the site, and for a full shell that stayed there a learned potential proposed more. The lowest form at the site was taken, which needn't be the lowest in the cell. Where hops were searched, it then settled, step by step, into any lower minimum that it reaches with its electrons kept, either over less than 0.2 eV or, if that minimum is no hop away, by a way no higher than its lowest hop. Values are for the settled form unless they say otherwise. Only intact H₂ was searched, and a split pair may lie lower. Its turning is treated as a harmonic vibration, which is crude in a wide void. A formation energy has the Fermi level at the conduction edge, counts O from ½O₂ and H from ½H₂ at rest, and has Kumagai and Oba's correction for a charge's images. A level (q/q′) is the Fermi level at which those charges tie. Levels are counted from the same method's conduction edge in the perfect cell, with its atoms at rest, so a negative one is in the gap and a positive one in the band. That edge is at Γ, from a 2×2×2 mesh. Electrons that spread over more than a quarter of the atoms are the band's, and give no value. Atoms' shares and charges, lengths and harmonic wavenumbers are r²SCAN's. A free energy adds the ideal gas and three modes for each atom that comes or goes, and no other change in the film's vibrations or edges. To see whether the glass itself had relaxed, each full shell's form was undone, with any missing O put back in the best of up to 25 holes. A form one hop away wasn't, and may include such a gain. It's the end of one of the lowest few hops, and others may end lower. In, Ga and Zn count as bonded to O within 2.65, 2.35 and 2.5 Å, and to H within 2.45, 2.2 and 2.25. A bond to O is broken or made if it passes that by 0.15 Å on both sides. Coordinates are in Å from the O, the vacant site, the H or the middle of two H.", "film's_making": "The film is modelled by 8 cubic, periodic and stoichiometric cells of 168 atoms, with no surface and no hydrogen of their own. A learned potential cooled each from a melt, at 10 K/ps from 1,900 to 700 K, at no pressure. r²SCAN relaxed the cells to zero pressure, though a cube keeps a shear stress of about 1 GPa, and aged them: it put a vacancy (neutral, and +2) or a proton at each O, or a hydride beside each metal atom, relaxed, undid that and relaxed again, and kept any form that was over 0.04 eV lower with no O–O or metal–metal bond. A wider search can still find lower ones. A sputtered or ALD film isn't made so, and its structure may differ.", "known_errors": "At 34 sites r²SCAN's search was repeated with twice the effort and another seed. Of their 60 forms, 49 kept their energy within 0.05 eV. Seven came out lower, by up to 0.4 eV (about 30% of r²SCAN's gap), and four higher, by up to 0.75. Forms in five compositions were relaxed again in cells eight times as large, in r²SCAN at the lower cutoff and with no new search. Some bare vacancies then gave their electrons to the band, and fell by 0.4 to 1.5 eV (30% of r²SCAN's gap or more), so the small cell can hold forms that a film wouldn't. They were all three neutral ones whose filled level lay within 0.3 eV of the conduction edge, three of 13 from there to 0.7, and seven of nine at +1 within 0.6, but none of 13 deeper forms. With electrons kept at the defect, 39 levels moved by 0.05 eV (root mean square; 4% of that gap), and 81 formation energies by 0.06, but 20 others, in which more than five atoms move over 0.5 Å, by 0.18 (15%). At the same structures, 16 r²SCAN levels differed in VASP by 0.04 eV, and 40 formation energies by 0.07 (root mean squares; 3 and 5% of the gap). From each method's conduction edge, 29 levels lay on average 0.57 eV higher in r²SCAN than in the RPA with G₀W₀'s edge, and 0.40 higher in HSE06 (19 and 14% of G₀W₀'s gap). DD-PBE0's and HISS's differed from the RPA's by 2 and 5% of it (root mean squares), though their gaps are 17% wider.", "lab_check": "We found no measured energy of H₂ in such a film, so that is unchecked. In crystalline ZnO, r²SCAN's harmonic H–H stretch was 1.4% under the one that measured lines imply.", "cell": {"atoms": "In28 Ga28 Zn14 O98", "side_Å": 12.9, "film's_density_g/cm³": 5.88}, "site": "cell 2, site 97, an O that was chosen beside its cell's widest void", "cell's_gap_eV": {"r²SCAN": 1.3, "HSE06": 2.39, "DD-PBE0": 3.36, "HISS": 3.34, "HSE06, relaxed": 2.47}, "charges": [{"charge": "0", "starting_structures": "33, of which 7 went to another place or bonding", "hydrogen_is": "H₂", "hydrogen": [{"nearest_O_Å": 2.278, "other_H_Å": 0.75, "Bader_charge_e": -0.01}, {"nearest_O_Å": 2.363, "other_H_Å": 0.75, "Bader_charge_e": 0.0}], "from_the_chosen_site_Å": 2.48, "film's_change": {"furthest_move": "O by 0.63 Å", "move_over_0.5_Å": "1 O", "bonds_made": "1 Ga–O"}, "atoms_within_3.5_Å_xyz": "H 0.08 0.11 -0.35; H -0.08 -0.11 0.35; Zn 1.85 -1.46 -0.30; O 0.24 2.08 -1.48; Ga -0.74 2.54 0.08; O -1.96 -0.90 1.55; O 0.73 -0.44 2.59; O 0.86 -1.80 -1.93; O 2.89 0.06 0.08; O -2.54 1.38 -0.53; O -1.10 2.07 1.86; Ga -1.90 -2.38 0.42; O -0.21 -3.13 0.17; Ga -0.95 -0.95 3.09; In -2.63 -0.04 -2.10; O -2.48 -2.04 -1.28; O -1.02 0.42 -3.32", "H's_wavenumbers_cm⁻¹": [4275, 656, 493, 461, 345, 257], "formation_energy_eV": {"r²SCAN": 0.11, "HSE06": 0.24, "DD-PBE0": 0.23, "HISS": 0.21, "HSE06, relaxed": 0.25}, "to_add_for_a_free_energy_eV": {"for its H, against 0.05 bar of H₂": {"100 °C": 0.6, "250 °C": 0.81, "400 °C": 1.02}}}], "note_on_the_runs": "A run of rough relaxations has up to four, with the time of all and the steps of the longest.", "run_times": ["rough r²SCAN relaxations of a search, in our DFT code, 11 runs (168 to 170 atoms): 40 to 462 s each on 8 vCPUs (AMD EPYC).", "relaxations with a learned potential, and not DFT (170 atoms): 6 s on one shared H100.", "r²SCAN relaxation and single point, in our DFT code, 3 runs (168 to 170 atoms): 152 to 267 s each on 8 vCPUs (AMD EPYC).", "single points in HSE06, DD-PBE0, HISS, with the search for lower states, in our DFT code, 2 runs (168 to 170 atoms): 48 to 51 s each on one H200.", "HSE06 relaxation and single point, in our DFT code, 2 runs (168 to 170 atoms): 24 to 29 s each on one H200.", "r²SCAN force constants by finite differences, in our DFT code (170 atoms): 437 s on 8 vCPUs (AMD EPYC).", "the molecule H₂ in each method, in our DFT code (2 atoms): 50 s on one H200.", "single points in r²SCAN, HSE06, DD-PBE0, HISS, with the search for lower states, in our DFT code (168 atoms): 144 s on one H200.", "single points in HSE06, with the search for lower states, in our DFT code (168 atoms): 38 s on one H200."]}